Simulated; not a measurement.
{"formula": "UPSe", "space_group": "P4/nmm", "property": "electric field gradients and quadrupole couplings", "method": {"name": "r²SCAN", "program": "dft", "known_error": "In our tests on 74 crystals, none a known magnet or with a U, 83 quadrupole couplings lay typically 10% from the measured ones, but small ones can be far off, and in four salts with nearly degenerate d orbitals Fe's Mössbauer splittings were mostly 1.6 to 3 times too large."}, "notes": ["The gradients are for atoms at rest. Vzz is the tensor's principal value of largest size.", "Spin–orbit coupling is left out, which can move the gradients at and beside U. In our tests it moved some heavy elements' by next to nothing, and Bi's in Bi₂Se₃ by over half.", "The gradients are those of the magnetic state, whose order, uneven filling of the orbitals or slight distortion can give a site a gradient or an asymmetry that the structure's symmetry forbids. Where it makes a site's atoms differ, the largest is given.", "The remaining notes are on the crystal's structure and ground state.", "A partly filled 5f shell has several states in r²SCAN, and a calculation can end in one that is up to 0.1 eV per atom above the lowest, with another gap and another ranking of the magnetic orders. In our tests, r²SCAN's volumes for metals with moments on uranium ran from 4% too small to 7% too large.", "DFT can miss strong correlation in the 5f bands of uranium, so the real states at the Fermi level may be quite different.", "r²SCAN can give a metal moments that are too large, or that the real one lacks, and can choose the wrong order."], "caution": "Some of these results are doubtful; see the notes after them.", "structure": {"origin_choice": 2, "cell": {"a": 3.898, "c": 8.596}, "sites": [["U", "2c", 0.25, 0.25, 0.2552], ["P", "2a", 0.75, 0.25, 0], ["Se", "2c", 0.25, 0.25, 0.6297]], "relaxed_in": "r²SCAN", "starting_structure": "a measured one from the Crystallography Open Database"}, "values": {"sites": {"U": {"Vzz_1e21_V_per_m2": null}, "P": {"Vzz_1e21_V_per_m2": -12.5, "asymmetry": 0.0, "Vzz_axis": "along c"}, "Se": {"Vzz_1e21_V_per_m2": -1.81, "asymmetry": 0.0}}}, "ground_state": {"method": "r²SCAN", "program": "dft", "energy_above_hull_meV_per_atom": 0, "magnetic_order": "ferromagnetic", "kind_of_order_is_decided_in_this_method": false}, "notes_on_the_results": {"notes": ["In 10²¹ V/m², Vzz comes out as +9.64 (asymmetry 0.00) at U. That isn't given as a value, since the f shell may be partly filled, and this calculation can't be relied on for which of its orbitals are filled.", "By Löwdin's projections, P's p orbital along the axis of Vzz holds 1.35 electrons, and the two across it 1.01 each on average. These counts move charge from anions to cations, so they compare only between sites with like neighbours, and to about 0.03 electron. In our tests such counts followed large changes of a gradient, but not always those of about 10%.", "At Se, a coarser mesh of k-points may change the gradient by up to a quarter, or by 0.04 × 10²¹ V/m² where it is small.", "The remaining notes are on the crystal's structure and ground state.", "The ground state's moments on uranium are the spins alone, without the orbital moments that spin–orbit coupling brings. The real moments on uranium, and their order, may be quite different, and in many such metals they vanish.", "The magnetic order is undecided, since the lowest states are too close to rank with confidence."]}, "run_times": {"this_property": ["r²SCAN single point with electric field gradients, 2 runs (6 atoms, spin-polarised): 34 s (1,440 k-points) and 58 s (3,072 k-points) on 16 vCPUs (AMD EPYC).", "r²SCAN single point (6 atoms, 648 k-points, spin-polarised): 50 s on 4 vCPUs (AMD EPYC).", "Together these used 28 vCPU-minutes."]}}